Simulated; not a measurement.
{"formula": "Ca3Sn2S7", "space_group": "P6_3", "property": "lattice thermal conductivity", "of": {"temperature_K": 300}, "method": {"name": "the phonons' Boltzmann equation with three-phonon, four-phonon and isotope scattering, and wave-like tunnelling between branches, on forces from r²SCAN+rVV10", "program": "The DFT code, phono3py 4.13 and FourPhonon 1.3, with our own scripts for the force constants", "known_error": "In our test of r²SCAN near 300 K on 44 crystals that are bonded in three dimensions, it lay typically 13% above single crystals' measured values and 50% above polycrystals', and one in ten was off by a factor of 2."}, "notes": ["The crystal is taken as perfectly ordered, and any mixing of its elements on one kind of site, as in a solid solution, would usually lower the conductivity, and greatly if their masses differ widely.", "The conductivity is a mean over directions, for the perfect lattice as it is at 0 K, whether or not that survives to this temperature.", "The force constants were fitted to the forces in 58 randomly displaced supercells, with Born charges found by perturbation theory with r²SCAN.", "The strongest bonds set the cubic forces' share, which says little of a loosely held atom.", "The carriers' medians are weighted by the heat that each mode carries, and that of the free path needn't be the product of the other two. These medians follow whichever modes still carry the heat, so more scattering can raise them.", "The carriers' speed along a direction is only its part that way, and the figures that name no direction are of the mean.", "Branches are counted from the lowest at each wavevector.", "The phonons' mesh has 225 wavevectors, and a listed mode's share of the heat is that of all its equivalent wavevectors together. The modes nearest Γ also stand for the longer waves that the mesh misses, so their shares, and those of the lowest frequencies, depend on the mesh.", "Tunnelling between branches is in the conductivity, and is left out of the shares of the heat and of the medians.", "An element's sites are numbered in the order in which the structure lists them.", "Wavevectors q are in the reciprocal axes of the conventional cell.", "The values leave out spin–orbit coupling.", "The remaining notes are on the crystal's structure and ground state.", "The gap in r²SCAN+rVV10 is typically 20 to 30% too narrow, by our tests."], "values": {"conductivity_W_per_m_K": 2.8, "conductivity_by_axis_W_per_m_K": {"a": 1.8, "b": 1.8, "c": 4.8}, "isotopically_pure_conductivity_W_per_m_K": 2.8, "conductivity_in_100_nm_grains_W_per_m_K": 1.8, "conductivity_by_axis_within_one_100_nm_grain_W_per_m_K": {"a": 1.1, "b": 1.1, "c": 3.2}, "frequency_below_which_heat_is_carried_in_100_nm_grains_cm-1": {"50%": 45, "90%": 112}, "percent_of_heat_by_the_lowest_three_branches_in_100_nm_grains": 57, "lattice_thermal_diffusivity_mm2_per_s": 1.9, "isochoric_heat_capacity_MJ_per_m3_K": 1.47, "heat_carriers": {"median_free_path_nm": 51, "median_speed_km_per_s": 2.5, "median_lifetime_ps": 16, "percent_of_heat_capacity_that_carries_half_the_heat": 0.62}, "heat_carriers_along_the_best_direction": {"median_speed_km_per_s": 2.7, "median_lifetime_ps": 14, "percent_of_heat_capacity_that_carries_half_the_heat": 0.55}, "heat_carriers_along_the_worst_direction": {"median_speed_km_per_s": 1.7, "median_lifetime_ps": 29, "percent_of_heat_capacity_that_carries_half_the_heat": 0.13}, "frequency_below_which_heat_is_carried_cm-1": {"50%": 40, "90%": 83}, "percent_of_heat_by_frequency_cm-1": {"0 to 20": 11, "20 to 40": 39, "40 to 60": 23, "60 to 80": 17, "80 to 100": 2, "100 to 120": 3, "120 to 140": 1, "over 140": 4}, "percent_of_heat_by_branch": {"1": 18, "2": 29, "3": 22, "4": 3, "5": 1, "6": 3, "7 to 72": 24}, "modes_that_carry_the_most_heat": [{"branch": 2, "at": "q = (1/5, 0, 1/9)", "equivalent_wavevectors": 12, "frequency_cm-1": 26, "speed_km_per_s": 2.5, "lifetime_ps": 59, "percent_of_heat": 8.2}, {"branch": 3, "at": "q = (1/5, 0, 0)", "equivalent_wavevectors": 6, "frequency_cm-1": 32, "speed_km_per_s": 4.1, "lifetime_ps": 30, "percent_of_heat": 6.9}, {"branch": 3, "at": "q = (1/5, 0, 1/9)", "equivalent_wavevectors": 12, "frequency_cm-1": 43, "speed_km_per_s": 4.4, "lifetime_ps": 16, "percent_of_heat": 6.5}, {"branch": 1, "at": "q = (1/5, 0, 0)", "equivalent_wavevectors": 6, "frequency_cm-1": 16, "speed_km_per_s": 2.2, "lifetime_ps": 92, "percent_of_heat": 5.9}, {"branch": 3, "at": "q = (0, 0, 1/9)", "equivalent_wavevectors": 2, "frequency_cm-1": 34, "speed_km_per_s": 5.6, "lifetime_ps": 48, "percent_of_heat": 5.5}, {"branch": 1, "at": "q = (1/5, 0, 1/9)", "equivalent_wavevectors": 12, "frequency_cm-1": 22, "speed_km_per_s": 2.3, "lifetime_ps": 39, "percent_of_heat": 4.4}, {"branch": 2, "at": "q = (2/5, 1/5, 1/9)", "equivalent_wavevectors": 12, "frequency_cm-1": 42, "speed_km_per_s": 4.1, "lifetime_ps": 14, "percent_of_heat": 3.7}, {"branch": 8, "at": "q = (1/5, 0, 2/9)", "equivalent_wavevectors": 12, "frequency_cm-1": 71, "speed_km_per_s": 4.3, "lifetime_ps": 12, "percent_of_heat": 3.7}], "heat_capacity_weighted_anharmonic_linewidth_percent_of_frequency": 2.1, "cubic_forces_at_classical_thermal_displacements_percent_of_harmonic": 19, "four_phonon_percent_of_heat_carrying_phonons_scattering": 6, "tunnelling_percent_of_conductivity": 10}, "structure": {"cell": {"a": 10.52, "c": 6.448}, "sites": [["Ca", "6c", 0.1237, 0.4113, 0], ["Sn", "2a", 0, 0, 0.0167], ["Sn", "2b", "1/3", "2/3", 0.5844], ["S", "2b", "1/3", "2/3", 0.2179], ["S", "6c", 0.057, 0.8449, 0.2652], ["S", "6c", 0.1099, 0.6243, 0.7484]], "relaxed_in": "r²SCAN+rVV10", "starting_structure": "a calculated one from the Open Quantum Materials Database"}, "ground_state": {"method": "r²SCAN+rVV10", "program": "dft", "energy_above_hull_meV_per_atom": 58, "magnetic_order": "none"}, "notes_on_the_results": {"notes": ["The conductivity would be 6% higher without four-phonon scattering, and unchanged in the relaxation-time approximation.", "Our own correction for the longest sound waves, which phono3py's mesh samples poorly, gives 15% of the conductivity.", "The grains' walls are taken to scatter every phonon. The conductivity in grains includes 0.28 W/(m K) of tunnelling, which was calculated again with the walls' scattering added to the modes' widths. The values by axis within one grain include tunnelling.", "Tunnelling isn't calculated again for the mean values without four-phonon scattering and with one isotope of each element, but is held at 0.28 W/(m K).", "By the fitted force constants, the lowest optical mode at Γ is 36 cm⁻¹, moving the atoms mostly along c, with 47% of its kinetic energy on S (35% on S2) and 46% on Sn (34% on Sn1 and 11% on Sn2); and the lowest mode of the waves that double the cell, at M, is 27 cm⁻¹, moving the atoms mostly along c, with 54% of its kinetic energy on Sn (54% on Sn1) and 42% on S (41% on S2). Under 40 cm⁻¹ the fit can be off by tens of cm⁻¹, and can hide a weak instability. A mode can be low because its atoms are heavy, so these shares needn't show which atom is held most loosely.", "A separate calculation of its harmonic spectrum, by frozen waves, found no imaginary mode at its own wavevectors."]}, "run_times": {"this_property": ["Drawing of randomly displaced supercells: 2 s on 4 vCPUs (AMD EPYC).", "r²SCAN+rVV10 single point, 62 runs: from 13 s (96 atoms, 2 k-points) to 69 s (120 atoms, 2×2×2 k-mesh) on 16 vCPUs (Intel Xeon), summing to 29 min.", "r²SCAN DFPT permittivity and Born charges with their ground state (24 atoms, 45 k-points, further k-points of its own for the field's response): 62 s on 16 vCPUs (Intel Xeon).", "phono3py and FourPhonon, phonon Boltzmann transport with three-phonon scattering and randomly sampled four-phonon processes, after a fit of force constants to given forces (24 atoms, 225 three-phonon q-points): 3.6 min on 16 vCPUs (AMD EPYC).", "Together these used 9.0 vCPU-hours."]}}